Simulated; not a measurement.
{"formula": "Pt5InSi", "space_group": "P4/mmm", "property": "phonon spectrum", "method": {"name": "harmonic phonons by finite displacements in r²SCAN", "program": "The DFT code for the forces and phonopy 4.13 for the interpolation, with our own scripts for the force constants and sums", "known_error": "In our tests on crystals that r²SCAN makes metals without moments, the entropy at 298 K was typically 2% from the measured one and at worst 13% too low (13 crystals), the highest optical frequency at Γ, without any longitudinal shift, typically 4% and at worst 14% (14), and the zone's boundary wasn't tested."}, "notes": ["The force constants are from frozen waves at 7 distinct wavevectors, on a superlattice that is at least 11 Å across.", "The electrons are smeared by 0.15 eV, which weakens any anomaly that comes from the Fermi surface.", "The sums over the modes are given whether or not the crystal survives to each temperature, and leave out anharmonicity, thermal expansion and the electrons' part.", "The k-points can move a metal's low modes far: in our tests a denser mesh raised one by half in one metal, and made a large imaginary one real in another.", "An instability that the Fermi surface causes between the calculated wavevectors could be missed, as could a weak one to a uniform strain.", "The Debye temperature is that of a Debye spectrum with the same mean frequency, and can lie far from the usual one, which rests on the sound waves.", "The dispersion's lines are in the reciprocal axes of the conventional cell, and run from Γ up to the wave that doubles the primitive cell. A point with * is interpolated, which is least sure for the lowest branches, and can make a real mode imaginary.", "The values leave out spin–orbit coupling."], "values": {"has_imaginary_modes": false, "highest_frequency_cm-1": 367, "optical_frequencies_at_gamma_cm-1": [63, 63, 71, 71, 96, 106, 128, 129, 129, 138, 158, 162, 162, 165, 165, 332, 332, 366], "frequencies_at_zone_boundary_cm-1": {"Z": [38, 38, 41, 41, 76, 76, 85, 95, 99, 118, 125, 143, 143, 146, 146, 168, 175, 175, 331, 331, 367], "M": [45, 45, 54, 61, 81, 90, 91, 91, 96, 98, 98, 108, 140, 152, 167, 180, 180, 185, 350, 361, 361], "A": [52, 54, 54, 63, 77, 85, 85, 93, 98, 114, 114, 116, 130, 149, 169, 176, 176, 190, 351, 358, 358], "X": [62, 69, 77, 79, 94, 98, 105, 105, 108, 114, 115, 128, 139, 139, 143, 145, 150, 168, 326, 353, 362], "R": [72, 73, 82, 90, 96, 100, 104, 105, 108, 111, 116, 129, 136, 141, 145, 150, 151, 163, 325, 353, 361]}, "dispersion_cm-1": {"(ζ, 0, 0)": {"ζ = 0": [0, 0, 0, 63, 63, 71, 71, 95, 106, 128, 129, 129, 138, 158, 162, 162, 165, 165, 332, 332, 366], "ζ = 1/8*": [21, 25, 43, 66, 67, 72, 75, 94, 106, 125, 127, 127, 143, 157, 159, 160, 163, 167, 332, 336, 365], "ζ = 1/4*": [40, 48, 73, 74, 78, 79, 86, 89, 108, 120, 123, 126, 149, 150, 152, 155, 158, 168, 330, 346, 360], "ζ = 3/8*": [55, 68, 71, 82, 86, 94, 96, 101, 109, 116, 116, 130, 137, 143, 150, 150, 151, 168, 327, 355, 357], "ζ = 1/2": [62, 69, 77, 79, 94, 98, 105, 105, 108, 114, 115, 128, 139, 139, 143, 145, 150, 168, 326, 353, 362]}, "(ζ, ζ, 0)": {"ζ = 0": [0, 0, 0, 63, 63, 71, 71, 95, 106, 128, 129, 129, 138, 158, 162, 162, 165, 165, 332, 332, 366], "ζ = 1/8*": [24, 30, 62, 64, 69, 76, 81, 94, 106, 123, 124, 128, 145, 152, 156, 162, 164, 167, 333, 338, 363], "ζ = 1/4*": [42, 57, 63, 63, 85, 91, 95, 107, 112, 115, 117, 117, 124, 152, 159, 159, 167, 171, 341, 349, 356], "ζ = 3/8*": [47, 59, 65, 66, 78, 91, 93, 96, 99, 102, 103, 109, 144, 145, 163, 173, 177, 178, 351, 354, 358], "ζ = 1/2": [45, 45, 54, 61, 81, 90, 91, 91, 96, 98, 98, 108, 140, 152, 167, 180, 180, 185, 350, 361, 361]}, "(0, 0, ζ)": {"ζ = 0": [0, 0, 0, 63, 63, 71, 71, 95, 106, 128, 129, 129, 138, 158, 162, 162, 165, 165, 332, 332, 366], "ζ = 1/8*": [11, 11, 25, 60, 60, 72, 72, 95, 108, 128, 130, 130, 134, 159, 159, 161, 168, 168, 332, 332, 366], "ζ = 1/4*": [21, 21, 49, 55, 55, 74, 74, 95, 112, 125, 127, 134, 134, 155, 155, 164, 171, 171, 332, 332, 367], "ζ = 3/8*": [31, 31, 48, 48, 71, 76, 76, 95, 110, 118, 126, 139, 139, 150, 150, 167, 174, 174, 332, 332, 367], "ζ = 1/2": [38, 38, 41, 41, 76, 76, 85, 95, 99, 118, 125, 143, 143, 146, 146, 168, 175, 175, 331, 331, 367]}}, "density_of_states": {"bin_width_cm-1": 20, "percent_of_modes": [0, 1, 6, 13, 15, 15, 10, 12, 12, 0, 0, 0, 0, 0, 0, 0, 4, 9, 2]}, "mean_frequency_cm-1": 145, "mean_frequency_by_element_cm-1": {"Pt": 110, "In": 133, "Si": 333}, "debye_temperature_of_the_mean_frequency_K": 278, "widest_gap_cm-1": 135, "branch_groups": [{"branches": 18, "range_cm-1": [0, 190], "kinetic_energy_percent": {"Pt": 82, "In": 17}}, {"branches": 3, "range_cm-1": [325, 367], "kinetic_energy_percent": {"Si": 93}}], "zero_point_energy_meV_per_atom": 27.0, "vibrational_free_energy_meV_per_atom": {"50 K": 26, "100 K": 21, "200 K": -3, "298 K": -38, "600 K": -188, "1000 K": -446}, "vibrational_entropy_J_per_K_mol_atoms": {"50 K": 5.4, "100 K": 15.3, "200 K": 29.3, "298 K": 38.5, "600 K": 55.5, "1000 K": 68.1}, "isochoric_heat_capacity_J_per_K_mol_atoms": {"50 K": 10.2, "100 K": 17.7, "200 K": 22.3, "298 K": 23.6, "600 K": 24.6, "1000 K": 24.8}, "isochoric_specific_heat_at_298_K_J_per_g_K": 0.148, "mean_on_site_force_constant_N_per_m": {"Pt": 163, "In": 129, "Si": 190}, "rms_displacement_along_one_axis_at_298_K_Å": {"Pt": 0.073, "In": 0.077, "Si": 0.07}, "rms_displacement_along_one_axis_at_0_K_Å": {"Pt": 0.03, "In": 0.036, "Si": 0.045}, "rms_displacement_by_axis_at_298_K_Å": {"Pt": {"c": 0.07, "perpendicular to c": 0.074}, "In": {"c": 0.079, "perpendicular to c": 0.077}, "Si": {"c": 0.071, "perpendicular to c": 0.07}}}, "structure": {"cell": {"a": 3.96, "c": 7.093}, "sites": [["Pt", "1a", 0, 0, 0], ["Pt", "4i", 0, 0.5, 0.2969], ["In", "1c", 0.5, 0.5, 0], ["Si", "1b", 0, 0, 0.5]], "relaxed_in": "r²SCAN", "starting_structure": "a calculated one from the Materials Project"}, "ground_state": {"method": "r²SCAN", "program": "dft", "energy_above_hull_meV_per_atom": 0, "magnetic_order": "none"}, "notes_on_the_results": {"notes": ["The zone's boundary is listed only where a wave doubles the cell. The softest mode there has 97% of its kinetic energy on Pt, and moves the atoms mostly perpendicular to c. Pt moves furthest."]}, "run_times": {"this_property": ["r²SCAN single point (7 atoms, 1,024 k-points): 19 s on 4 vCPUs (AMD EPYC).", "r²SCAN single point, 30 runs: from 17 s (7 atoms, 1,024 k-points) to 3.4 min (28 atoms, 256 k-points) on 16 vCPUs, summing to 32 min.", "phonopy, phonon spectrum and thermal properties from given force constants (7 atoms): 2 s on 4 vCPUs (AMD EPYC).", "phonopy, phonon density of states from given force constants (7 atoms): 2 s on 4 vCPUs (AMD EPYC).", "phonopy, phonon dispersion from given force constants (7 atoms): 2 s on 4 vCPUs (AMD EPYC).", "Together these used 8.6 vCPU-hours."]}}